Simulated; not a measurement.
{"formula": "KYb(C2O4)2·4H2O", "space_group": "C2/c", "property": "Bader charges", "method": {"name": "r²SCAN+rVV10, with Bader's analysis of the density", "program": "our DFT code", "known_error": "In our tests on over 100 crystals, our DFT code's and VASP's mean charges of an element differed by 0.01 e in the median, and by about 0.3 e at most, in perchlorates, where our DFT code's match a calculation with all the electrons."}, "notes": ["A Bader charge is not an oxidation state: in a salt it's usually smaller, and in an alloy it also counts how the atoms share the space.", "Our own script averages the atoms' charges, and gives any maximum of the density on a bond between two like atoms of a non-metal or metalloid to those atoms.", "The values leave out spin–orbit coupling.", "The remaining notes are on the crystal's structure and ground state.", "r²SCAN binds trivalent Yb too weakly, by about 0.6 eV for each Yb atom beyond its usual error, and divalent YbCl₂ by 0.4, in our tests against measurement. It also puts Yb's filled 4f levels too high, which narrows the gap of a compound of divalent Yb or closes it.", "Beside the open 4f shell of trivalent Ce, Eu or Yb, the gap in r²SCAN+rVV10 usually opens at the 4f levels, and was 4 to 8 times too narrow in our tests on five oxides.", "With spin–orbit coupling a gap in r²SCAN+rVV10 is usually too narrow, so it needn't be nearer the real one than the gap without.", "r²SCAN+rVV10 can choose the wrong magnetic order, or give one to a crystal that really has none."], "caution": "The crystal's structure or ground state is in some doubt; see the notes after the results.", "structure": {"cell": {"a": 15.271, "b": 8.665, "c": 11.238, "beta": 132.36}, "sites": [["K", "4e", 0, 0.1265, 0.25], ["Yb", "4e", 0, 0.6274, 0.25], ["H", "8f", 0.1052, 0.1499, 0.0963], ["H", "8f", 0.1743, 0.006, 0.6667], ["H", "8f", 0.2373, 0.2604, 0.6538], ["H", "8f", 0.2476, 0.3801, 0.417], ["C", "8f", 0.0127, 0.4188, 0.0357], ["C", "8f", 0.2272, 0.167, 0.9711], ["O", "8f", 0.0144, 0.3118, 0.9616], ["O", "8f", 0.0298, 0.4068, 0.1606], ["O", "8f", 0.1182, 0.1512, 0.8571], ["O", "8f", 0.1628, 0.0932, 0.1964], ["O", "8f", 0.1961, 0.1698, 0.5844], ["O", "8f", 0.196, 0.438, 0.9549]], "relaxed_in": "r²SCAN+rVV10", "starting_structure": "a measured one from the Crystallography Open Database"}, "values": {"mean_charges_e": {"K": 0.89, "Yb": 2.26, "H": 0.62, "C": 1.75, "O": -1.26}, "mean_basin_volumes_Å3": {"K": 19.6, "Yb": 11.8, "H": 2.0, "C": 5.3, "O": 17.1}}, "ground_state": {"method": "r²SCAN+rVV10", "program": "our DFT code", "energy_above_hull_meV_per_atom": 33, "magnetic_order": "antiferromagnetic", "kind_of_order_is_decided_in_this_method": false}, "notes_on_the_results": {"notes": ["The remaining notes are on the crystal's structure and ground state.", "The crystal's relaxation began in space group I4_1/a with 52 atoms in the primitive cell, and didn't keep that symmetry.", "The magnetic order is undecided, since the lowest states are too close to rank with confidence.", "The gap depends on the order: in r²SCAN+rVV10 and on the same k-points, another state, with a net moment of 1.0 μB per formula unit, has a gap that is 0.13 eV narrower."]}, "run_times": {"this_property": ["Our DFT code, r²SCAN+rVV10 single point with Bader charges (52 atoms, 96 k-points, spin-polarised): 4.3 min on 16 vCPUs (AMD EPYC)."]}}